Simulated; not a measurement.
{"material": "amorphous Zr₀.₉Y₀.₁O₁.₉₅ on Si", "family": "amorphous insulators on silicon, germanium and other cubic channels", "design": {"channel": "Si", "host": "Zr", "guest": "Y", "share": 0.1, "nitrogen": 0}, "what": "one periodic stack of amorphous Zr₀.₉Y₀.₁O₁.₉₅ and Si(001), with two interfaces", "formula": "Y4Zr34O90Si88", "method": "A stack is periodic, with two abrupt interfaces on Si(001), and has no native oxide, interlayer, hydrogen or fixed charge. The insulator has just enough extra anions to take the electrons of the faces' cut bonds. The insulator was melted and quenched between the faces by the learned potential PET-MAD, with every mass set to 25 u, under restraints that keep the channel whole, its back bonds free of anions, the anions apart and the film unpolarised. Then r²SCAN relaxed it for up to about eight steps at one k-point, with the channel's inner planes held, and lined up the two sides by the potentials at their atoms. The insulator's edges are medians over 6 cells of the glass alone, which PET-MAD quenched and r²SCAN relaxed. They are from PBE0 with 1/ε∞ of exact exchange, in one snapshot of PET-MAD's zero-point and 300 K vibrations. The channel's edges are HSE06's at r²SCAN's lattice, with the valence edge raised as spin–orbit coupling raises r²SCAN's. The code is our DFT code, but for the channel's lattice and spin–orbit shift and the glass's ε∞, which are VASP's.", "check_against_measurements": {"summary": "This method failed its check, against internal photoemission from one group on 12 channels and photoemission from seven groups on silicon. Between channels, a change in the insulator's conduction edge over the channel's valence edge was 0.68 eV off (root mean square), where 0.5 was allowed and predicting no change gives 0.70. A change of insulator was 0.69 eV off for electrons, against 0.64, and 0.87 for holes, against 0.92. Without silica, both were about twice as far off as predicting no change. Against internal photoemission, the conduction edges of insulators other than silica lay 0.5 eV too low on silicon, on average, and 0.5 eV too high on germanium. Barriers for holes were 0.7 eV too high on average, and Al₂O₃'s and HfO₂'s on silicon 0.9 to 2.3 eV too high. Nine of the alloy channels weren't compared, SiGe among them. The channel's gap, which the barrier for electrons subtracts, is unchecked, as are the density, the permittivity and the bonds.", "properties": {}}, "caveats": ["The potential feels no long-range field, and it sets where the ions near the interface end up, and so the interface's dipole. Melting eight pairs again in r²SCAN moved their mean barriers by up to 0.7 eV, and the standard errors leave that out.", "A stack has a gap if r²SCAN gives it over 0.3 eV at its one k-point. The others are averaged in, and the mean is unsound if they are the majority.", "By our own rule, a cell is partly crystallised if its cations' strongest Bragg peak is over half a perfect crystal's. Glassy ones have 0.15 to 0.4 of it, and some lie between.", "The hybrid's gaps of these glasses can miss those of real films by about 2 eV either way. Silica's is 9.9 eV against a measured 8.9 (Afanas'ev and Stesmans, 2000)."], "why_null": "On silicon, melts by this potential put the conduction edges of Al₂O₃, AlN and ZrO₂ 0.9 to 1.7 eV below those from internal photoemission, so such melts' barriers are left null where the cations are mostly Al or mostly Zr.", "against_photoemission": "This very pair wasn't compared. In the check's ZrO₂ on Si, the insulator's conduction edge over the channel's valence edge is 0.57 eV below the median of 3 series of measurements (whose values span 1.0 eV), and the barrier for holes is 0.30 eV above the median of 3 series of measurements (whose values span 0.6 eV). This design may miss by another amount.", "this_stack": {"electron_barrier_ev": null, "hole_barrier_ev": null, "r2scan_gap_at_one_k_point_ev": 1.196}, "mean_of_all_stacks": {"electron_barrier_ev": null, "hole_barrier_ev": null, "percent_with_a_gap": 100.0}, "partly_crystallised": false, "strongest_bragg_peak_of_the_cations": 0.339, "mean_atom_of_the_channel_faces": {"bonds_to_insulator_anions": 2.0, "bonds_to_insulator_cations": 0.0, "bonds_along_the_face": 0.0, "share_with_under_four_bonds": 0.0}, "largest_force_left_ev_angstrom": 0.104, "quench_ps": 13.8, "structure_from_learned_potential": {"lattice_angstrom": [[10.88, 0.0, 0.0], [0.0, 10.88, 0.0], [0.0, 0.0, 30.663]], "sites_fractional": [["Si", 0.0228, 0.0288, 0.4443], ["Si", 0.2283, 0.2299, 0.4324], ["Si", 0.9881, 0.4784, 0.4472], ["Si", 0.3018, 0.7575, 0.4518], ["Si", 0.4737, 0.9934, 0.4411], ["Si", 0.7827, 0.2664, 0.4423], ["Si", 0.52, 0.5094, 0.4433], ["Si", 0.7258, 0.7212, 0.4489], ["Si", 0.1183, 0.379, 0.3957], ["Si", 0.3688, 0.1173, 0.392], ["Si", 0.1315, 0.8647, 0.4086], ["Si", 0.382, 0.6214, 0.399], ["Si", 0.6289, 0.3672, 0.4007], ["Si", 0.8834, 0.1257, 0.3964], ["Si", 0.6295, 0.8782, 0.4045], ["Si", 0.8761, 0.6237, 0.404], ["Si", 0.0002, 0.2518, 0.3519], ["Si", 0.2397, 0.9875, 0.3545], ["Si", 0.0014, 0.7505, 0.3593], ["Si", 0.2512, 0.5024, 0.3548], ["Si", 0.5006, 0.2499, 0.3544], ["Si", 0.7502, 0.9988, 0.3563], ["Si", 0.5055, 0.7537, 0.3562], ["Si", 0.7514, 0.5001, 0.3565], ["Si", 0.125, 0.125, 0.3105], ["Si", 0.375, 0.375, 0.3105], ["Si", 0.125, 0.625, 0.3105], ["Si", 0.375, 0.875, 0.3105], ["Si", 0.625, 0.125, 0.3105], ["Si", 0.875, 0.375, 0.3105], ["Si", 0.625, 0.625, 0.3105], ["Si", 0.875, 0.875, 0.3105], ["Si", 0.0, 0.0, 0.2661], ["Si", 0.25, 0.25, 0.2661], ["Si", 0.0, 0.5, 0.2661], ["Si", 0.25, 0.75, 0.2661], ["Si", 0.5, 0.0, 0.2661], ["Si", 0.75, 0.25, 0.2661], ["Si", 0.5, 0.5, 0.2661], ["Si", 0.75, 0.75, 0.2661], ["Si", 0.125, 0.375, 0.2218], ["Si", 0.375, 0.125, 0.2218], ["Si", 0.125, 0.875, 0.2218], ["Si", 0.375, 0.625, 0.2218], ["Si", 0.625, 0.375, 0.2218], ["Si", 0.875, 0.125, 0.2218], ["Si", 0.625, 0.875, 0.2218], ["Si", 0.875, 0.625, 0.2218], ["Si", 0.0, 0.25, 0.1774], ["Si", 0.25, 0.0, 0.1774], ["Si", 0.0, 0.75, 0.1774], ["Si", 0.25, 0.5, 0.1774], ["Si", 0.5, 0.25, 0.1774], ["Si", 0.75, 0.0, 0.1774], ["Si", 0.5, 0.75, 0.1774], ["Si", 0.75, 0.5, 0.1774], ["Si", 0.125, 0.125, 0.1331], ["Si", 0.375, 0.375, 0.1331], ["Si", 0.125, 0.625, 0.1331], ["Si", 0.375, 0.875, 0.1331], ["Si", 0.625, 0.125, 0.1331], ["Si", 0.875, 0.375, 0.1331], ["Si", 0.625, 0.625, 0.1331], ["Si", 0.875, 0.875, 0.1331], ["Si", 0.993, 0.0052, 0.089], ["Si", 0.2528, 0.2501, 0.0875], ["Si", 0.0029, 0.4979, 0.0866], ["Si", 0.2517, 0.7496, 0.089], ["Si", 0.4986, 0.002, 0.0872], ["Si", 0.7498, 0.25, 0.0856], ["Si", 0.5062, 0.4966, 0.0903], ["Si", 0.7585, 0.7423, 0.089], ["Si", 0.1351, 0.3804, 0.0416], ["Si", 0.3764, 0.1277, 0.0401], ["Si", 0.1249, 0.8816, 0.0484], ["Si", 0.3831, 0.6217, 0.048], ["Si", 0.6297, 0.3835, 0.0414], ["Si", 0.8731, 0.125, 0.0389], ["Si", 0.6301, 0.8691, 0.0485], ["Si", 0.8806, 0.6193, 0.0398], ["Si", 0.0299, 0.2329, 0.9996], ["Si", 0.2239, 0.0164, 0.0002], ["Si", 0.9933, 0.7737, 0.0024], ["Si", 0.2813, 0.4983, 0.9976], ["Si", 0.4788, 0.2851, 0.9993], ["Si", 0.7613, 0.9658, 0.9992], ["Si", 0.5281, 0.7239, 0.0056], ["Si", 0.7366, 0.5202, 0.9904], ["O", 0.2182, 0.0665, 0.8652], ["O", 0.9075, 0.5539, 0.5682], ["O", 0.2958, 0.9096, 0.6703], ["O", 0.314, 0.6806, 0.4967], ["Zr", 0.4232, 0.5839, 0.5433], ["O", 0.381, 0.7564, 0.7516], ["O", 0.9263, 0.9629, 0.8802], ["O", 0.5827, 0.6263, 0.7143], ["Y", 0.2538, 0.5764, 0.7334], ["O", 0.4961, 0.091, 0.4808], ["O", 0.3904, 0.8079, 0.8849], ["O", 0.6378, 0.5609, 0.5615], ["O", 0.6309, 0.6298, 0.9834], ["O", 0.1036, 0.5468, 0.6268], ["Zr", 0.3882, 0.0723, 0.8429], ["Zr", 0.2217, 0.8891, 0.7322], ["Zr", 0.2602, 0.454, 0.6309], ["Zr", 0.078, 0.6261, 0.5711], ["Zr", 0.283, 0.1381, 0.6051], ["Zr", 0.8657, 0.8223, 0.9135], ["Zr", 0.8329, 0.0892, 0.5293], ["O", 0.8173, 0.4173, 0.8472], ["Zr", 0.5914, 0.4491, 0.7188], ["O", 0.1216, 0.0613, 0.6148], ["Zr", 0.0949, 0.9474, 0.8438], ["O", 0.7682, 0.386, 0.7195], ["O", 0.986, 0.3043, 0.9568], ["O", 0.3622, 0.1948, 0.66], ["O", 0.4334, 0.1891, 0.7889], ["O", 0.8401, 0.614, 0.7994], ["O", 0.2532, 0.5956, 0.9579], ["O", 0.6347, 0.4528, 0.787], ["O", 0.9022, 0.6758, 0.8794], ["Zr", 0.4638, 0.021, 0.6776], ["O", 0.4287, 0.2402, 0.8675], ["Zr", 0.7327, 0.8856, 0.6738], ["O", 0.789, 0.2135, 0.8973], ["O", 0.9131, 0.8639, 0.6621], ["O", 0.2523, 0.9307, 0.9579], ["Zr", 0.0203, 0.6324, 0.8278], ["O", 0.376, 0.3875, 0.9826], ["O", 0.1495, 0.7316, 0.718], ["Y", 0.1478, 0.3381, 0.5262], ["O", 0.0451, 0.7599, 0.9521], ["O", 0.1575, 0.3007, 0.6023], ["Zr", 0.3463, 0.77, 0.632], ["O", 0.4267, 0.4046, 0.7472], ["O", 0.2898, 0.3959, 0.8202], ["O", 0.2179, 0.6355, 0.8057], ["O", 0.5254, 0.0444, 0.8903], ["O", 0.1736, 0.7824, 0.6014], ["O", 0.5745, 0.4185, 0.872], ["O", 0.0573, 0.98, 0.7268], ["Zr", 0.6026, 0.0744, 0.7735], ["Zr", 0.3318, 0.2445, 0.7274], ["O", 0.4346, 0.4593, 0.5934], ["Zr", 0.6323, 0.3969, 0.5945], ["O", 0.6132, 0.6215, 0.4564], ["O", 0.0042, 0.2396, 0.8602], ["O", 0.9419, 0.001, 0.4882], ["Y", 0.6976, 0.5857, 0.855], ["Zr", 0.5717, 0.7618, 0.7564], ["O", 0.2483, 0.9115, 0.8013], ["O", 0.8791, 0.3758, 0.4554], ["O", 0.007, 0.8086, 0.8017], ["O", 0.5787, 0.9333, 0.7243], ["Zr", 0.6018, 0.2414, 0.8957], ["O", 0.4179, 0.0089, 0.6029], ["O", 0.9779, 0.2314, 0.5419], ["O", 0.5342, 0.6891, 0.816], ["Zr", 0.4596, 0.2508, 0.508], ["O", 0.3853, 0.8821, 0.4587], ["Zr", 0.5523, 0.8789, 0.9145], ["O", 0.3341, 0.611, 0.6619], ["Zr", 0.4708, 0.3628, 0.8175], ["Zr", 0.891, 0.9038, 0.7618], ["O", 0.991, 0.0492, 0.8006], ["Zr", 0.9781, 0.2161, 0.6082], ["Zr", 0.917, 0.3698, 0.9014], ["O", 0.7715, 0.7464, 0.4982], ["O", 0.6483, 0.0346, 0.6428], ["O", 0.4977, 0.9501, 0.8063], ["O", 0.7863, 0.4778, 0.9426], ["O", 0.6885, 0.7739, 0.8929], ["O", 0.573, 0.2659, 0.5569], ["O", 0.1608, 0.2355, 0.7595], ["O", 0.2435, 0.3942, 0.6928], ["O", 0.3406, 0.0553, 0.7285], ["O", 0.7972, 0.2901, 0.6097], ["Zr", 0.1154, 0.3479, 0.8211], ["O", 0.9002, 0.0468, 0.5918], ["O", 0.0308, 0.475, 0.7828], ["Zr", 0.8463, 0.1383, 0.8377], ["O", 0.7197, 0.7981, 0.6089], ["O", 0.4612, 0.7945, 0.9649], ["O", 0.7409, 0.2019, 0.4876], ["O", 0.7631, 0.985, 0.8015], ["O", 0.4535, 0.7518, 0.5738], ["O", 0.1524, 0.7787, 0.873], ["Zr", 0.8301, 0.4337, 0.7805], ["Zr", 0.2426, 0.7656, 0.9306], ["O", 0.8737, 0.8636, 0.9859], ["O", 0.2936, 0.3046, 0.4724], ["O", 0.6609, 0.1929, 0.8239], ["O", 0.3175, 0.212, 0.5465], ["O", 0.2385, 0.5208, 0.557], ["O", 0.8962, 0.2506, 0.7816], ["O", 0.7001, 0.9592, 0.9504], ["O", 0.5196, 0.8423, 0.6525], ["O", 0.1271, 0.1366, 0.4571], ["O", 0.684, 0.9878, 0.544], ["Y", 0.7404, 0.2136, 0.676], ["O", 0.8125, 0.0453, 0.7182], ["Zr", 0.0164, 0.9006, 0.6125], ["Zr", 0.577, 0.9118, 0.5878], ["Zr", 0.3443, 0.7575, 0.8208], ["O", 0.0592, 0.5017, 0.493], ["O", 0.5967, 0.3727, 0.6575], ["O", 0.7615, 0.7951, 0.7335], ["O", 0.478, 0.4544, 0.4923], ["Zr", 0.0029, 0.1566, 0.7365], ["O", 0.5627, 0.1744, 0.7162], ["Zr", 0.7874, 0.6849, 0.5594], ["O", 0.0588, 0.473, 0.869], ["O", 0.9589, 0.217, 0.6766], ["O", 0.5537, 0.2351, 0.9576], ["O", 0.1259, 0.1228, 0.9855], ["O", 0.9575, 0.7843, 0.5662]]}, "structure_after_r2scan": {"lattice_angstrom": [[10.88, 0.0, 0.0], [0.0, 10.88, 0.0], [0.0, 0.0, 30.663]], "sites_fractional": [["Si", 0.0188, 0.028, 0.4441], ["Si", 0.2222, 0.2299, 0.4328], ["Si", 0.9814, 0.4752, 0.4461], ["Si", 0.2976, 0.759, 0.45], ["Si", 0.4688, 0.9945, 0.4417], ["Si", 0.7783, 0.2632, 0.442], ["Si", 0.5159, 0.5092, 0.4438], ["Si", 0.7214, 0.7203, 0.4472], ["Si", 0.1153, 0.3788, 0.3954], ["Si", 0.3654, 0.1184, 0.3926], ["Si", 0.1287, 0.865, 0.4089], ["Si", 0.3799, 0.6216, 0.3988], ["Si", 0.625, 0.3659, 0.4013], ["Si", 0.8806, 0.1244, 0.3963], ["Si", 0.6256, 0.8794, 0.405], ["Si", 0.8725, 0.623, 0.4035], ["Si", 0.9987, 0.2502, 0.3517], ["Si", 0.2385, 0.9871, 0.3545], ["Si", 0.0003, 0.7496, 0.3588], ["Si", 0.25, 0.5015, 0.3546], ["Si", 0.4988, 0.2487, 0.3544], ["Si", 0.7484, 0.9975, 0.356], ["Si", 0.5042, 0.753, 0.356], ["Si", 0.7493, 0.498, 0.3563], ["Si", 0.125, 0.125, 0.3105], ["Si", 0.375, 0.375, 0.3105], ["Si", 0.125, 0.625, 0.3105], ["Si", 0.375, 0.875, 0.3105], ["Si", 0.625, 0.125, 0.3105], ["Si", 0.875, 0.375, 0.3105], ["Si", 0.625, 0.625, 0.3105], ["Si", 0.875, 0.875, 0.3105], ["Si", 0.0, 0.0, 0.2661], ["Si", 0.25, 0.25, 0.2661], ["Si", 0.0, 0.5, 0.2661], ["Si", 0.25, 0.75, 0.2661], ["Si", 0.5, 0.0, 0.2661], ["Si", 0.75, 0.25, 0.2661], ["Si", 0.5, 0.5, 0.2661], ["Si", 0.75, 0.75, 0.2661], ["Si", 0.125, 0.375, 0.2218], ["Si", 0.375, 0.125, 0.2218], ["Si", 0.125, 0.875, 0.2218], ["Si", 0.375, 0.625, 0.2218], ["Si", 0.625, 0.375, 0.2218], ["Si", 0.875, 0.125, 0.2218], ["Si", 0.625, 0.875, 0.2218], ["Si", 0.875, 0.625, 0.2218], ["Si", 0.0, 0.25, 0.1774], ["Si", 0.25, 0.0, 0.1774], ["Si", 0.0, 0.75, 0.1774], ["Si", 0.25, 0.5, 0.1774], ["Si", 0.5, 0.25, 0.1774], ["Si", 0.75, 0.0, 0.1774], ["Si", 0.5, 0.75, 0.1774], ["Si", 0.75, 0.5, 0.1774], ["Si", 0.125, 0.125, 0.1331], ["Si", 0.375, 0.375, 0.1331], ["Si", 0.125, 0.625, 0.1331], ["Si", 0.375, 0.875, 0.1331], ["Si", 0.625, 0.125, 0.1331], ["Si", 0.875, 0.375, 0.1331], ["Si", 0.625, 0.625, 0.1331], ["Si", 0.875, 0.875, 0.1331], ["Si", 0.9917, 0.0058, 0.0892], ["Si", 0.2516, 0.2517, 0.0875], ["Si", 0.0017, 0.4988, 0.0867], ["Si", 0.2506, 0.7509, 0.0895], ["Si", 0.4969, 0.0037, 0.0875], ["Si", 0.7486, 0.2508, 0.0859], ["Si", 0.5052, 0.4976, 0.0903], ["Si", 0.7568, 0.7442, 0.0888], ["Si", 0.1327, 0.3818, 0.0417], ["Si", 0.375, 0.1294, 0.04], ["Si", 0.1247, 0.8831, 0.0486], ["Si", 0.3807, 0.6238, 0.0485], ["Si", 0.6283, 0.3835, 0.0414], ["Si", 0.8708, 0.1261, 0.0391], ["Si", 0.6257, 0.8704, 0.0484], ["Si", 0.8793, 0.6211, 0.0396], ["Si", 0.0266, 0.2349, 0.0002], ["Si", 0.2205, 0.0204, 0.0008], ["Si", 0.9919, 0.7769, 0.0029], ["Si", 0.279, 0.5006, 0.9986], ["Si", 0.4759, 0.2878, 0.9993], ["Si", 0.7581, 0.9674, 0.0002], ["Si", 0.5241, 0.7255, 0.0056], ["Si", 0.7325, 0.5228, 0.9918], ["O", 0.2182, 0.0743, 0.8635], ["O", 0.8917, 0.5554, 0.5673], ["O", 0.2805, 0.9181, 0.6706], ["O", 0.3069, 0.6801, 0.495], ["Zr", 0.4057, 0.5868, 0.543], ["O", 0.3694, 0.7594, 0.7543], ["O", 0.9273, 0.9676, 0.8828], ["O", 0.5909, 0.6603, 0.7118], ["Y", 0.236, 0.5796, 0.7335], ["O", 0.4887, 0.0923, 0.4818], ["O", 0.3835, 0.819, 0.8851], ["O", 0.6188, 0.562, 0.5603], ["O", 0.6272, 0.6319, 0.9836], ["O", 0.0849, 0.5453, 0.6296], ["Zr", 0.3859, 0.0753, 0.8389], ["Zr", 0.2096, 0.8989, 0.7328], ["Zr", 0.2456, 0.4544, 0.6308], ["Zr", 0.0595, 0.6315, 0.5755], ["Zr", 0.2641, 0.136, 0.6058], ["Zr", 0.8571, 0.8294, 0.9149], ["Zr", 0.824, 0.0805, 0.5281], ["O", 0.805, 0.4226, 0.8491], ["Zr", 0.5857, 0.4785, 0.7184], ["O", 0.1006, 0.0622, 0.6165], ["Zr", 0.0897, 0.9567, 0.8454], ["O", 0.754, 0.3918, 0.7221], ["O", 0.9802, 0.3075, 0.9577], ["O", 0.3448, 0.1974, 0.6599], ["O", 0.4344, 0.1967, 0.7857], ["O", 0.8283, 0.6213, 0.8022], ["O", 0.2488, 0.5977, 0.9588], ["O", 0.6233, 0.4741, 0.7871], ["O", 0.8964, 0.6828, 0.8818], ["Zr", 0.4511, 0.0238, 0.6768], ["O", 0.4228, 0.2437, 0.8636], ["Zr", 0.6869, 0.8414, 0.6753], ["O", 0.7793, 0.2171, 0.8971], ["O", 0.8698, 0.8716, 0.6666], ["O", 0.2513, 0.9365, 0.9581], ["Zr", 0.0089, 0.6394, 0.8289], ["O", 0.3741, 0.391, 0.9829], ["O", 0.1417, 0.7409, 0.7161], ["Y", 0.1324, 0.336, 0.5258], ["O", 0.0447, 0.7653, 0.9527], ["O", 0.1419, 0.3023, 0.6023], ["Zr", 0.3222, 0.7721, 0.6329], ["O", 0.4236, 0.4165, 0.7439], ["O", 0.2776, 0.3985, 0.8156], ["O", 0.2006, 0.6377, 0.8055], ["O", 0.5218, 0.0504, 0.8873], ["O", 0.1461, 0.7882, 0.606], ["O", 0.561, 0.4241, 0.8713], ["O", 0.0411, 0.9877, 0.7261], ["Zr", 0.6125, 0.0854, 0.7702], ["Zr", 0.323, 0.2506, 0.7268], ["O", 0.4176, 0.4536, 0.5926], ["Zr", 0.6145, 0.4011, 0.5944], ["O", 0.6105, 0.6202, 0.4573], ["O", 0.9993, 0.245, 0.8631], ["O", 0.9399, 0.9964, 0.4883], ["Y", 0.6842, 0.5897, 0.857], ["Zr", 0.5568, 0.7812, 0.7648], ["O", 0.243, 0.9178, 0.8018], ["O", 0.8734, 0.3727, 0.4561], ["O", 0.9983, 0.8182, 0.8027], ["O", 0.5653, 0.9342, 0.7224], ["Zr", 0.5922, 0.2468, 0.8944], ["O", 0.4064, 0.0143, 0.6034], ["O", 0.9649, 0.2272, 0.5418], ["O", 0.5128, 0.6909, 0.8205], ["Zr", 0.4458, 0.251, 0.5089], ["O", 0.3815, 0.8825, 0.4599], ["Zr", 0.5452, 0.8857, 0.9145], ["O", 0.3191, 0.6109, 0.662], ["Zr", 0.4595, 0.3719, 0.8153], ["Zr", 0.8819, 0.915, 0.7641], ["O", 0.9885, 0.059, 0.802], ["Zr", 0.9601, 0.2189, 0.608], ["Zr", 0.9109, 0.3759, 0.903], ["O", 0.7708, 0.7474, 0.4963], ["O", 0.6372, 0.0129, 0.6437], ["O", 0.5044, 0.9533, 0.8027], ["O", 0.7801, 0.4798, 0.9435], ["O", 0.6798, 0.7803, 0.8929], ["O", 0.5607, 0.2654, 0.5577], ["O", 0.1523, 0.2414, 0.7584], ["O", 0.2304, 0.3977, 0.6933], ["O", 0.3268, 0.0611, 0.7291], ["O", 0.7817, 0.2952, 0.6109], ["Zr", 0.0988, 0.3515, 0.8191], ["O", 0.8797, 0.0502, 0.5933], ["O", 0.019, 0.4884, 0.7822], ["Zr", 0.8422, 0.1476, 0.8384], ["O", 0.6888, 0.7783, 0.6091], ["O", 0.4559, 0.7938, 0.9643], ["O", 0.7368, 0.1951, 0.487], ["O", 0.7606, 0.9886, 0.808], ["O", 0.4278, 0.7514, 0.5752], ["O", 0.1539, 0.784, 0.8723], ["Zr", 0.8195, 0.4423, 0.7829], ["Zr", 0.2396, 0.77, 0.9323], ["O", 0.871, 0.8659, 0.9868], ["O", 0.283, 0.3055, 0.4737], ["O", 0.663, 0.2065, 0.8194], ["O", 0.303, 0.209, 0.5474], ["O", 0.2222, 0.5327, 0.56], ["O", 0.9114, 0.2729, 0.7865], ["O", 0.6964, 0.9619, 0.951], ["O", 0.4936, 0.8383, 0.6524], ["O", 0.1211, 0.137, 0.4578], ["O", 0.6766, 0.9738, 0.5438], ["Y", 0.7272, 0.2232, 0.6774], ["O", 0.7966, 0.0932, 0.7344], ["Zr", 0.9855, 0.9062, 0.6187], ["Zr", 0.5628, 0.9129, 0.5884], ["Zr", 0.3238, 0.7578, 0.8234], ["O", 0.0519, 0.4973, 0.4921], ["O", 0.5887, 0.3912, 0.6593], ["O", 0.7455, 0.8111, 0.742], ["O", 0.4688, 0.4547, 0.4923], ["Zr", 0.9886, 0.1662, 0.7369], ["O", 0.5514, 0.171, 0.7121], ["Zr", 0.7701, 0.684, 0.5574], ["O", 0.0476, 0.4779, 0.8679], ["O", 0.9431, 0.2186, 0.6764], ["O", 0.5462, 0.2394, 0.9561], ["O", 0.1224, 0.1256, 0.9852], ["O", 0.9307, 0.7876, 0.5731]]}, "definitions": "The barrier for holes is the channel's valence edge less the insulator's, and that for electrons is the insulator's conduction edge less the channel's. By our own rule, the glass's valence edge passes over one filled level for every 20 anions, which in oxides usually puts it 0.2 to 0.7 eV under the highest, and with nitrogen can put it further. Its conduction edge passes over up to as many empty levels that are spread over fewer than ten atoms.", "run_times": ["r²SCAN and HSE06 on the channel's crystal in our DFT code (8 atoms): 26 s on 16 vCPUs (Intel Xeon).", "melt, quench and vibrations of the glass with PET-MAD, 6 runs (103 atoms): 875 to 2,463 s each on 4 vCPUs (AMD EPYC, Intel Xeon).", "r²SCAN relaxation of the glass in our DFT code, 6 runs (103 atoms): 186 to 377 s each on 16 vCPUs (AMD EPYC).", "levels of the glass in our DFT code, once with HSE06 and twice with dielectric-dependent PBE0, 6 runs (103 atoms): 260 to 349 s each on 16 vCPUs (AMD EPYC, Intel Xeon).", "melt and quench of the insulator on the channel with PET-MAD, 10 runs (216 atoms): 528 to 1,448 s each on 16 vCPUs (AMD EPYC, Intel Xeon).", "r²SCAN relaxation of the stack in our DFT code, 10 runs (216 atoms): 92 to 184 s each on 16 vCPUs (AMD EPYC, Intel Xeon)."]}